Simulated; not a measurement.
{"formula": "ZnSiAs0.5P1.5", "space_group": "I-42d", "property": "random alloy", "of": {"alloy": "ZnSi(As1-xPx)2", "x": 0.75}, "method": {"name": "r²SCAN on a special quasirandom cell of 128 atoms, at 0 K and without the entropy of mixing; the gap is HSE06's without spin–orbit coupling, self-consistent on one k-point, plus what a dense mesh adds in the end members, and with degenerate band edges averaged", "program": "The DFT code, and icet 4.0 for the arrangement", "known_error": "In our tests on 14 alloys of tetrahedral semiconductors, the gap (with spin–orbit coupling, where that was calculated) was on average 0.2 eV narrower than the measured one (mostly at low temperature); outside the nitrides the bowing was on average 0.1 eV off, and usually too small; and six alloys' interaction parameters lay on average 0.03 eV from those fitted to phase diagrams, usually above."}, "notes": ["A point with no name holds a band edge of an end member, and in the alloy may lie on a valley's slope.", "The distances are means over each shared site's 4 nearest atoms.", "Coordinates of k are in the reciprocal axes of the conventional cell."], "caution": "Some of these results are doubtful; see the notes after them.", "structure": {"cell": {"a": 5.433, "c": 10.579}, "sites": [["Zn", "4a", 0, 0, 0], ["Si", "4b", 0, 0, 0.5], [{"As": 0.25, "P": 0.75}, "8d", 0.2658, 0.25, 0.125]], "relaxed_in": "r²SCAN", "starting_structure": "one between the relaxed ZnSiAs2 and ZnSiP2, both begun in the structure of ZnSiAs2, which is a calculated one from the Materials Project"}, "values": {"band_gap_eV": 1.86, "band_gap_with_spin_orbit_eV": 1.84, "gap_type": "direct", "valence_top_at": "Γ", "conduction_bottom_at": "Γ", "gaps_to_the_conduction_edge_at_other_points_eV": {"near k = (0.07, 0, 1)": 2.07}, "bowing_at_this_x_eV": 0.36, "end_members_gaps_in_this_structure_eV": {"ZnSiAs2": 1.77, "ZnSiP2": 1.98}, "mixing_energy_meV_per_atom": 5.1, "interaction_parameter_eV_per_shared_site": 0.055, "formation_energy_eV_per_atom": -0.368, "density_g_per_cm3": 3.77, "volume_Å3_per_atom": 19.52, "volume_above_vegards_law_percent": -0.1, "mean_nearest_neighbour_distances_Å": {"Zn–As": 2.43, "Zn–P": 2.37, "Si–As": 2.34, "Si–P": 2.26}}, "ground_state": {"method": "r²SCAN", "program": "dft", "energy_above_hull_meV_per_atom": 5}, "notes_on_the_results": {"notes": ["The gap with spin–orbit coupling is HSE06's, less the 0.02 eV that the coupling takes from r²SCAN's gap in this cell.", "The structure is the supercell's average, in ZnSiAs2's symmetry, and the atoms lie up to 0.12 Å from its sites. A learned potential took the relaxation's first steps, and DFT finished it.", "The formation energy is relative to hcp Zn, diamond Si, black P (measured enthalpies usually start from red P or else from white P, which lies higher) and black As (not its usual form).", "Another structure of this formula, one from the Materials Project in space group C2, lies 1 meV per atom below the crystal, which counts as a tie, and has nearly the same volume."]}, "run_times": {"this_property": ["r²SCAN single point, 2 runs (8 atoms): 17 s (75 k-points, spin-polarised) and 21 s (245 k-points) on 4 vCPUs (Intel Xeon).", "r²SCAN relaxation (8 atoms, 75 k-points, 5 steps): 6 s on 4 vCPUs (AMD EPYC 9R45).", "r²SCAN single point with band energies, 2 runs (8 atoms, 75 k-points): 6 s (bands at 38 k-points) and 6 s (bands at 21 k-points) on 4 vCPUs.", "The learned potential PET-MAD, first guess at the structure, which DFT may not use (8 atoms): 13 s on 4 vCPUs (AMD EPYC).", "r²SCAN single point, 4 runs (8 atoms): from 7 s (245 k-points) to 14 s (128 k-points) on 4 vCPUs (AMD EPYC), summing to 38 s.", "r²SCAN relaxation (8 atoms, 75 k-points, 4 steps): 7 s on 4 vCPUs (AMD EPYC).", "r²SCAN relaxation (128 atoms, 2×2×2 k-mesh, 4 steps): 1.9 min on 16 vCPUs (AMD EPYC).", "r²SCAN single point with band energies, 4 runs (8 atoms): from 5 s (75 k-points, bands at 11 k-points) to 9 s (75 k-points, bands at 61 k-points) on 4 vCPUs (AMD EPYC), summing to 25 s.", "r²SCAN single point with band energies (128 atoms, 1 k-point, bands at 9 k-points): 1.7 min on 16 vCPUs (AMD EPYC).", "The learned potential PET-MAD, relaxations of the shaken end members, with the choice of their supercell (128 atoms): 89 s on 4 vCPUs (AMD EPYC).", "HSE06 single point with band energies, 4 runs (8 atoms, bands at 4 k-points): from 12 s (75 k-points) to 27 s (5×5×5 k-mesh) on 16 vCPUs (AMD EPYC), summing to 71 s.", "icet and the learned potential PET-MAD, search for a special quasirandom structure, and its relaxation to start DFT from (128 atoms): 65 s on 4 vCPUs (AMD EPYC).", "r²SCAN+SOC single point with band energies, 2 runs (8 atoms, 16 k-points, bands at 4 k-points): 10 to 15 s each on 4 vCPUs (AMD EPYC).", "r²SCAN+SOC single point with band energies (128 atoms, 1 k-point, bands at 1 k-point): 2.0 min on 16 vCPUs (AMD EPYC).", "HSE06 single point with unfolded bands (128 atoms, 1 k-point, bands at 3 k-points): 20 min on 32 vCPUs (AMD EPYC).", "Together these used 13 vCPU-hours.", "Its runs, timed or not, include those on its pure end members."]}}